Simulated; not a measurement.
{"material": "amorphous Si₅₃Mg₃₁Sr₁₆ oxide", "nominal_atomic_percent": {"Mg": 12.25, "O": 60.47, "Si": 20.95, "Sr": 6.32}, "how_its_cells_were_made": "The learned potential PET-MAD-S 1.6 cooled 6 melts of about 100 atoms (starting temperature 3700 to 4400 K) at 82 to 97 K/ps, with its pressure corrected to DFT's, to 45% of their starting temperature, and then to 300 K in a few ps. VASP, in r²SCAN+rVV10 without spin, then relaxed each glass's atoms and volume at 0 K. Springs kept the hot anions from pairing. So fast a quench leaves more disorder than a real glass has, and the composition may really crystallise or unmix.", "cell": "Number 1 of 6. One cell's values scatter about the glass's.", "atoms_in_the_cell": {"Mg": 12, "O": 60, "Si": 21, "Sr": 6}, "structure": {"method": "A learned potential's quench, last relaxed in r²SCAN+rVV10 by our DFT code.", "cubic_cell_side_angstrom": 11.0, "positions_angstrom": {"Mg": [[10.64, 3.83, 6.46], [1.51, 9.42, 1.09], [8.05, 8.69, 5.34], [4.76, 2.16, 8.56], [7.5, 9.73, 2.21], [3.74, 10.24, 8.2], [9.02, 2.24, 8.34], [8.24, 3.66, 0.51], [2.75, 3.31, 1.75], [10.58, 2.98, 3.19], [1.9, 8.45, 6.7], [7.25, 4.38, 3.28]], "O": [[0.48, 2.86, 5.16], [4.46, 4.31, 10.88], [8.18, 5.53, 1.12], [5.77, 2.08, 10.23], [10.18, 0.01, 0.38], [7.09, 10.0, 6.48], [1.75, 4.92, 0.98], [3.79, 4.67, 2.74], [4.75, 4.13, 8.22], [10.2, 0.7, 2.92], [8.14, 5.46, 4.72], [0.47, 7.39, 7.98], [1.32, 7.7, 5.09], [4.15, 6.51, 9.49], [8.04, 8.09, 1.43], [10.46, 9.41, 9.29], [9.45, 0.89, 5.46], [1.63, 2.68, 10.77], [10.7, 3.49, 8.31], [5.56, 10.05, 2.36], [8.41, 2.75, 3.89], [9.83, 7.48, 4.12], [7.88, 0.51, 1.53], [5.03, 0.15, 5.05], [8.38, 10.02, 3.92], [4.31, 2.11, 1.4], [9.66, 2.57, 1.29], [0.65, 8.43, 2.53], [3.18, 1.07, 9.17], [6.49, 7.65, 5.1], [6.32, 6.32, 2.72], [2.1, 9.15, 8.58], [4.75, 5.79, 4.94], [5.28, 0.53, 7.64], [2.05, 0.09, 0.27], [3.16, 10.17, 3.61], [6.92, 1.55, 5.76], [6.57, 3.41, 1.45], [10.89, 9.84, 4.7], [2.34, 4.73, 9.34], [0.5, 0.87, 9.24], [10.4, 5.77, 6.05], [8.52, 3.7, 9.61], [10.82, 4.88, 10.43], [5.12, 9.06, 9.51], [6.62, 7.06, 8.63], [5.93, 7.05, 0.23], [3.42, 8.97, 1.31], [5.71, 3.58, 4.25], [2.51, 1.11, 5.21], [1.62, 2.49, 3.02], [8.75, 3.15, 6.59], [9.39, 5.88, 8.43], [4.37, 7.84, 3.4], [1.01, 7.92, 10.75], [10.4, 4.99, 3.39], [3.22, 9.81, 6.32], [9.06, 7.96, 6.87], [3.11, 3.6, 5.04], [8.9, 0.48, 9.06]], "Si": [[7.16, 6.76, 1.32], [5.54, 6.95, 4.08], [9.84, 4.51, 9.19], [5.33, 2.99, 0.48], [3.97, 4.88, 9.39], [9.73, 10.85, 4.24], [9.66, 5.88, 4.5], [9.41, 0.98, 1.48], [10.25, 10.98, 9.75], [6.11, 0.23, 6.29], [1.36, 4.29, 10.57], [5.48, 7.47, 9.66], [0.83, 8.46, 9.26], [1.85, 1.17, 10.11], [4.17, 9.29, 2.69], [0.29, 8.36, 4.09], [8.39, 2.15, 5.38], [1.94, 2.52, 4.59], [10.08, 6.83, 7.29], [3.42, 10.8, 5.09], [4.3, 4.35, 4.21]], "Sr": [[7.78, 9.25, 8.58], [6.67, 5.47, 6.78], [4.58, 10.93, 0.14], [6.13, 1.46, 3.15], [3.55, 6.5, 1.24], [10.5, 6.57, 1.38]]}}, "density": {"method": "The volume that VASP's r²SCAN+rVV10 gave after the learned potential's quench.", "known_error": "It was 4% from the measured density (root mean square) in 45 oxide glasses and dense films.", "g_per_cm3": 2.95}, "thermal_conductivity": {"method": "Calculated by the harmonic theory of Allen and Feldman, in r²SCAN+rVV10 without spin, by our plane-wave PAW DFT code. That relaxed the cell's atoms again at its volume, to 0.003 eV/Å, and found its force constants by perturbation theory, at 500 eV and Γ. They were interpolated to 4×4×4 wavevectors, with the long-ranged forces of the Born charges. A mode's diffusivity sums its couplings to the others by the heat flux, and we gave that sum's delta function a Gaussian's standard deviation of 1.4 meV, which is four spacings of the lower half of the modes. The modes have Bose–Einstein statistics, and the structure is frozen at every temperature. Anharmonicity, the long free paths of sound waves, any electrons' heat and a film's interfaces are left out.", "known_error": "It usually reads low, and it failed its check on films. For about 55 bulk oxide glasses at room temperature, it gave a median 0.8 of the measured value, and 0.65 to 1.1 for eight in ten. About a quarter of those were measured as diffusivities, which we multiplied by our own heat capacities. For 19 oxide and nitride films the median was 0.8 too, but that range was 0.5 to 1.6, and it predicted the changes between one laboratory's films no better than assuming none. In–Zn and In–Ga–Zn oxides read 0.45 to 0.75, and no oxide of Hf or Zr could be checked. Other temperatures are nearly unchecked, and the cold values can be much lower still, as Si₃N₄'s was at 100 K.", "at_300_k_w_per_m_k": 0.814, "along_x_y_and_z_at_300_k_w_per_m_k": [0.732, 0.972, 0.739], "by_temperature_w_per_m_k": {"100 K": 0.408, "150 K": 0.569, "200 K": 0.68, "250 K": 0.757, "300 K": 0.814, "400 K": 0.89, "500 K": 0.936, "600 K": 0.966}}, "dielectric_response": {"method": "Perturbation theory in r²SCAN+rVV10 by our DFT code, on a shifted 2×2×2 mesh, with the ions' part from the harmonic modes at Γ. One soft mode can dominate that part in a cell.", "known_error": "These weren't themselves checked against measurements. In 356 oxide cells both constants were a median 2% above those of a method in VASP, whose static constant erred by about 25% against measured oxides. That one was 1.6 to 1.8 times too high for five of nine films with much La or Zr, and only 0.4 to 0.6 of the four highest measured constants, those of Nb₂O₅, SrTa₂O₆, LaLuO₃ and a bismuth borate.", "electronic_dielectric_constant": 2.5, "static_dielectric_constant": 6.42, "mean_born_charges_e": {"Mg": 1.99, "O": -1.69, "Si": 3.02, "Sr": 2.41}}, "run_times": ["r²SCAN+rVV10 relaxation, perturbation theory with a field and Allen–Feldman sums in our DFT code (99 atoms): 413 s on 16 vCPUs (AMD EPYC)."]}